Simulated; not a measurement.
{"formula": "K2InUBr6", "space_group": "C2/m", "property": "effective masses", "method": {"name": "r²SCAN+U without spin–orbit coupling or phonons, as the bare bands' conductivity masses, averaged over each edge's carriers at 300 K", "program": "The DFT code and BoltzTraP2 26.3.1"}, "notes": ["A carrier's mass is the harmonic mean over directions.", "The distance to the next band is the least at one k-point, among the states within 0.1 eV of the edge.", "A density-of-states mass is that of one band with both spins which would hold as many carriers.", "The moments are held in their order, which a real crystal may have lost at 300 K. Another order, even of nearly the same energy, can halve or double a heavy mass.", "Values are capped at 50 mₑ. A heavier mass is only rough, and the interpolation's noise can make it far too light.", "These masses can depend strongly on the U, and with the same U two codes differed by a quarter in one of our tests. Real carriers in such a crystal may hop as small polarons, which are left out.", "In reality an actinide's 5f bands are much changed by spin–orbit coupling and by correlation, which are left out, so the figures for any edge that is made of them are only a rough guide.", "Coordinates of k are in the reciprocal axes of the conventional cell.", "The remaining notes are on the crystal's structure and ground state.", "The ground state's moments on uranium are the spins alone, without the orbital moments that spin–orbit coupling brings. The real moments on uranium, and their order, may be quite different, or they may vanish.", "In our tests on UO₂, CeO₂ and CeF₃, the gap in r²SCAN+U was about 1 to 3 eV too narrow (against the measured gaps in Chen and Kaltsoyannis, J. Phys. Chem. C 126, 11426, 2022; Lukens et al., Chemical Science, 2023; and Itoh et al., Journal of Luminescence, 2009).", "With spin–orbit coupling a gap in r²SCAN+U is usually too narrow, so it needn't be nearer the real one than the gap without.", "r²SCAN+U can choose the wrong magnetic order, or give one to a crystal that really has none."], "caution": "Some of these results are doubtful; see the notes after them.", "structure": {"cell": {"a": 14.008, "b": 8.307, "c": 8.234, "beta": 123.78}, "sites": [["K", "4i", 0.2488, 0, 0.7134], ["In", "2a", 0, 0, 0], ["U", "2d", 0, 0.5, 0.5], ["Br", "4i", 0.2718, 0, 0.1341], ["Br", "8j", 0.079, 0.2551, 0.3464]], "relaxed_in": "r²SCAN+U (U = 1 eV on uranium)", "starting_structure": "a calculated one from the Alexandria database"}, "values": {"electron_mass_mₑ": 1.1, "electron_masses_by_direction_mₑ": {"along b": 0.75, "at 8° from c": 1.1, "at 8° from the normal to the bc plane": 2.7}, "electron_density_of_states_mass_mₑ": 0.8, "effective_density_of_conduction_states_at_300_K_per_cm3": 1.8e+19, "conduction_bottom_at": "zone-boundary point k = (0, 0, 0.5)", "distance_to_the_next_conduction_band_of_its_spin_eV": 0.03, "distance_to_the_conduction_bottom_of_the_other_spin_eV": 0.32, "hole_mass_mₑ": 40, "hole_masses_by_direction_mₑ": {"along b": 29, "at 2° from c": 40, "at 2° from the normal to the bc plane": "over 50"}, "hole_density_of_states_mass_mₑ": 11, "effective_density_of_valence_states_at_300_K_per_cm3": 9.4e+20, "valence_top_at": "zone-boundary point k = (0.5, 0.5, 0)", "distance_to_the_next_valence_band_of_its_spin_eV": 0.0, "distance_to_the_valence_top_of_the_other_spin_eV": 1.21}, "ground_state": {"method": "r²SCAN+U", "program": "dft", "energy_above_hull_meV_per_atom": 60, "magnetic_order": "ferromagnetic", "kind_of_order_is_decided_in_this_method": false}, "notes_on_the_results": {"notes": ["Holes, whose edge lies at the zone-boundary point k = (0.5, 0.5, 0): 29.1 mₑ along b, 40.2 at 2° from c and 61 at 2° from the normal to the bc plane, with a harmonic mean of 39.6. Their density-of-states mass, that of one band with both spins which would hold as many carriers as all their valleys do, is 11.2 mₑ. At the edge's own wavevector, the next band of its spin lies 0.04 eV lower. Among the states within 0.1 eV of the edge, that vertical distance falls to zero. The other spin's edge lies about 1.21 eV lower.", "The remaining notes are on the crystal's structure and ground state.", "The magnetic order is undecided, since the lowest states are too close to rank with confidence. The spins lie 8.1 Å or more apart and hardly couple, so they would be paramagnetic at all but the lowest temperatures.", "The gap depends on the order: in r²SCAN+U and on the same k-points, another state, with opposed spins and no net moment, has a gap that is 0.14 eV wider."], "on_the_method": {"known_error": "We have no test on magnets or on bands as narrow as its holes', whose masses depend strongly on the functional and the U, and whose real carriers often hop as small polarons."}}, "run_times": {"this_property": ["r²SCAN+U single point with band energies, 5 runs (10 atoms, 120 k-points, spin-polarised): from 37 s (bands at 39 k-points) to 2.5 min (bands at 274 k-points) on 16 vCPUs, summing to 7.2 min.", "BoltzTraP2, band interpolation and Boltzmann transport (10 atoms, 11 bands, 540 irreducible k-points): 7 s on 4 vCPUs (AMD EPYC).", "Together these used 1.9 vCPU-hours."]}}